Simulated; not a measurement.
{"formula": "Ti4GaAl5", "space_group": "P4/m", "property": "electric field gradients and quadrupole couplings", "method": {"name": "r²SCAN", "program": "dft", "known_error": "In our tests on 74 crystals, 83 quadrupole couplings of various elements lay typically 10% from the measured ones, and within 25% four times in five, though small ones can be far off."}, "notes": ["The gradients are for atoms at rest. Vzz is the tensor's principal value of largest size. A coupling is the size of eQVzz/h, for the isotope's tabulated quadrupole moment Q (Stone, IAEA, INDC(NDS)-0833, 2021). A site's number counts its element's sites in the structure's order."], "caution": "Some of these results are doubtful; see the notes after them.", "values": {"sites": {"Ti": {"Vzz_1e21_V_per_m2": -2.85, "asymmetry": 0.84, "isotope": "49Ti", "quadrupole_coupling_size_MHz": 17.0, "highest_NQR_line_MHz": 3.37}, "Ga": {"Vzz_1e21_V_per_m2": 8.47, "asymmetry": 0.0, "isotope": "69Ga", "quadrupole_coupling_size_MHz": 35.0, "highest_NQR_line_MHz": 17.5}, "Al1": {"Vzz_1e21_V_per_m2": -2.11, "asymmetry": 0.0, "Vzz_axis": "along c", "isotope": "27Al", "quadrupole_coupling_size_MHz": 7.46, "highest_NQR_line_MHz": 2.24}, "Al2": {"Vzz_1e21_V_per_m2": 2.12, "asymmetry": 0.65, "Vzz_axis": "at right angles to c", "isotope": "27Al", "quadrupole_coupling_size_MHz": 7.52, "highest_NQR_line_MHz": 2.11}}}, "structure": {"cell": {"a": 6.283, "c": 4.02}, "sites": [["Ti", "4j", 0.1965, 0.3759, 0], ["Ga", "1a", 0, 0, 0], ["Al", "1d", 0.5, 0.5, 0.5], ["Al", "4k", 0.1023, 0.6874, 0.5]], "relaxed_in": "r²SCAN", "starting_structure": "a calculated one from the Open Quantum Materials Database"}, "ground_state": {"method": "r²SCAN", "program": "dft", "energy_above_hull_meV_per_atom": 11, "magnetic_order": "none"}, "notes_on_the_results": {"notes": ["By Löwdin's projections, Al1's p orbital along the axis of Vzz holds 0.98 electrons, and the two across it 0.75 each on average; Al2's p orbital along the axis of Vzz holds 0.69 electrons, and the two across it 0.84 each on average. These counts move charge from anions to cations, so they compare only between sites with like neighbours, and to about 0.03 electron. In our tests such counts followed large changes of a gradient, but not always those of about 10%.", "At Ti and Ga, a coarser mesh of k-points may change the gradient by up to a quarter, or by 0.04 × 10²¹ V/m² where it is small.", "Where the asymmetry is near 1, Vzz's sign and axis say little."]}, "run_times": {"this_property": ["r²SCAN single point with electric field gradients, 2 runs (10 atoms): 5 s (1,078 k-points) and 13 s (2,548 k-points) on 16 vCPUs (AMD EPYC).", "r²SCAN single point (10 atoms, 576 k-points): 23 s on 4 vCPUs (Intel Xeon).", "Together these used 6.3 vCPU-minutes."]}}